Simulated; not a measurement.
{"material": "amorphous SiO₂/largely crystalline HfO₂ with an oxide layer of 50% Ga and 50% Po", "family": "dipole layers between amorphous silica and largely crystalline hafnia", "design": {"dopant": "Ga", "codopant": "Po", "share": 50}, "added_cations_1e14_per_cm2": {"Ga": 3.63, "Po": 3.63}, "method": "Learned potentials made this structure. NEP89 quenched the two films, and PET-MAD relaxed them, and then, with every mass set to 25 u, melted the middle of the stack at 5000 K, held it at 3200 K for 4.5 ps, cooled it to 1400 K in 9 ps and then to 100 K, and relaxed it. r²SCAN at 500 eV (PAW, Γ point, dipole correction) then relaxed it for up to 12 steps, towards 0.12 eV/Å. Atoms tagged 0 stayed where the potentials put them, and those tagged 2 moved as one body. The undoped stacks' and crystalline oxides' values were calculated beforehand in the DFT code, with the same PAW files. A threshold shift is the vacuum step of a blank, which is the same stack with a layer of HfO₂, less this stack's.", "check_against_measurements": "This method missed its check: for six elements, differences between mean shifts were 0.32 V off, where 0.25 was allowed and predicting no change gives 0.44. That supports a large change's direction, and not its size. The other quantities are unchecked. No measured shift was compared for Ga. No measured shift was compared for Po.", "limits": "There is no silicon channel, gate metal or fixed charge, and the layer was put at the interface by hand. The potentials have no explicit long-range electrostatics. PET-MAD's energies favour large dipoles more than r²SCAN's do, so it probably exaggerates differences between layers. The slab's free faces can set its gap. The melt's height is fixed by an assumed volume for each oxide, which the added thickness mostly repeats.", "note": "This is one small glass. Its step scatters from glass to glass by 0.6 to 1.2 V, depending on the layer, so only the mean of many is a prediction. A state's shares are as the DFT code divides it among the atoms, and another division would give other shares.", "zero_of_the_shifts": "The blank only adds HfO₂ to HfO₂, which should shift nothing, yet its vacuum step lies 0.26 ± 0.05 V from that of the stack with no layer, for an unknown cause. So the zero of these shifts is unsure by about that much, and those from the blank were mostly more negative than the measured ones.", "threshold_shift_of_all_cells_V": {"mean": -0.516, "standard_error": 0.066, "cells": 127, "mean_from_the_stack_with_no_layer": -0.252}, "r2SCAN": {"vacuum_step_hafnia_less_silica_eV": -1.067, "slab_gap_eV": 3.651, "highest_filled_state_shares": {"O": 0.95, "Si": 0.0, "Hf": 0.04, "Po": 0.0, "Ga": 0.0}, "lowest_empty_state_shares": {"O": 0.44, "Si": 0.01, "Hf": 0.05, "Po": 0.49, "Ga": 0.01}, "threshold_shift_V": 0.091, "largest_force_left_eV_per_angstrom": 1.446, "dopants": {"Ga": {"effective_coordination_number": 4.26, "oxygen_bond_angstrom": 1.866, "share_of_its_oxygens_on_Si": 0.27, "share_of_its_oxygens_on_Hf": 0.47}, "Po": {"effective_coordination_number": 3.49, "oxygen_bond_angstrom": 2.057, "share_of_its_oxygens_on_Si": 0.23, "share_of_its_oxygens_on_Hf": 0.46}}, "Si_O_Si_bridges": 44, "oxygens_on_one_Si": 8, "O_O_bonds": 0}, "structure_from_the_learned_potentials": {"cell_angstrom": [10.5, 10.5, 29.0], "elements": "O O O O O O Si O Si Si Si O O O O O Si Si Si O O O O O O Si Si Si O O O Si O O O O Si O O O O Si O O O O Si Si O O Si Si O O Si O O O O O Si Si Si Si O O O Si O O O Si O O Hf O O Hf O Hf O O O Hf O Hf O O O O Hf O Hf Hf Hf Hf O O O O O O Hf O O O Hf O Hf O O O O Hf O O Hf Hf O O O Hf O O Hf O Hf O O O Hf Hf O O O Hf Hf O O O O Hf O O O O O Po O Po O O Ga Ga Ga O Po O O Po O O Ga O O O", "tags": "1011100110110100010100100110001000010111100100001000111100111110010101012111221222212211122121112112112221111211222212122112211221112212211122211111111111111111111111", "positions_angstrom": [[7.949, 2.647, 9.618], [5.072, 6.774, 6.328], [6.608, 4.878, 8.681], [7.367, 4.448, 11.127], [0.165, 1.374, 11.352], [7.881, 7.636, 5.991], [1.552, 8.604, 6.334], [5.632, 9.08, 10.245], [5.028, 5.055, 9.167], [4.148, 9.952, 6.166], [6.637, 1.599, 13.929], [4.939, 6.334, 10.164], [2.979, 3.093, 6.236], [2.877, 1.951, 12.397], [3.766, 5.393, 8.058], [9.77, 1.144, 8.423], [4.413, 2.364, 6.467], [5.543, 9.168, 11.871], [8.202, 1.289, 8.827], [4.942, 3.757, 10.244], [1.189, 4.68, 7.817], [5.832, 3.13, 6.159], [1.918, 10.018, 11.959], [2.469, 7.542, 7.198], [9.342, 5.638, 5.27], [1.46, 5.793, 11.387], [3.22, 0.517, 11.75], [9.357, 4.074, 5.717], [6.7, 7.83, 8.183], [0.802, 9.751, 7.197], [1.268, 6.178, 9.818], [0.252, 5.694, 8.678], [4.373, 0.968, 5.619], [9.897, 6.681, 7.678], [2.63, 5.498, 5.735], [8.12, 8.086, 10.398], [3.447, 0.871, 8.62], [3.785, 6.857, 18.331], [0.538, 9.801, 9.747], [6.038, 2.498, 12.589], [0.979, 4.306, 11.874], [7.42, 2.819, 6.439], [1.883, 1.278, 8.437], [5.263, 5.052, 12.44], [0.444, 3.66, 5.629], [4.423, 2.023, 8.055], [1.805, 4.212, 6.361], [0.62, 0.262, 8.437], [6.712, 2.656, 15.152], [3.784, 10.035, 7.759], [9.432, 7.019, 6.138], [6.34, 7.835, 6.605], [4.516, 10.284, 12.377], [9.419, 4.957, 9.46], [7.016, 8.836, 9.448], [2.943, 6.13, 11.88], [8.34, 2.939, 5.031], [7.462, 1.465, 7.372], [5.026, 7.723, 12.373], [3.636, 0.655, 10.186], [5.922, 3.784, 11.582], [8.384, 8.584, 11.939], [4.525, 6.365, 11.728], [3.541, 6.37, 6.784], [8.438, 3.956, 7.115], [7.632, 10.352, 9.295], [2.795, 9.296, 5.461], [7.923, 4.29, 9.553], [5.598, 9.187, 6.041], [9.747, 9.474, 12.067], [0.24, 7.899, 5.594], [0.449, 10.294, 11.29], [7.766, 3.159, 21.951], [4.848, 6.567, 14.803], [2.287, 6.676, 19.827], [9.239, 1.788, 16.34], [7.766, 10.16, 21.952], [3.928, 1.405, 22.448], [6.434, 0.318, 17.785], [1.262, 6.654, 23.543], [7.81, 1.407, 23.908], [10.294, 6.656, 22.149], [10.294, 3.156, 22.151], [10.267, 4.867, 18.593], [2.557, 4.905, 23.919], [1.263, 3.154, 23.544], [6.377, 1.435, 20.102], [3.662, 8.436, 20.338], [8.939, 1.385, 20.309], [7.81, 4.906, 23.906], [6.517, 3.154, 23.538], [0.866, 3.144, 18.285], [9.18, 4.905, 22.436], [2.269, 3.14, 19.852], [7.51, 3.177, 19.917], [7.591, 10.183, 19.756], [0.116, 1.405, 23.964], [1.14, 1.416, 20.131], [5.861, 0.362, 14.596], [5.37, 1.404, 23.969], [8.005, 9.268, 15.554], [6.4, 4.888, 20.136], [1.263, 10.154, 23.544], [0.116, 4.906, 23.965], [2.516, 6.658, 21.962], [8.925, 5.002, 20.164], [7.908, 3.451, 16.626], [1.197, 8.447, 20.05], [4.958, 1.428, 18.682], [10.292, 10.154, 22.152], [8.85, 3.034, 18.455], [0.827, 6.593, 18.382], [5.041, 10.154, 22.156], [6.517, 6.653, 23.537], [2.557, 1.408, 23.92], [5.37, 8.403, 23.969], [2.316, 10.188, 19.85], [9.18, 1.405, 22.436], [3.756, 3.054, 18.441], [2.515, 3.159, 21.961], [7.767, 6.658, 21.951], [7.46, 6.729, 19.719], [1.223, 4.874, 20.136], [2.558, 8.407, 23.918], [3.929, 8.404, 22.446], [8.743, 7.095, 18.204], [10.23, 1.379, 18.638], [5.37, 4.904, 23.969], [7.809, 8.406, 23.906], [8.999, 10.179, 18.38], [10.3, 8.511, 18.545], [4.938, 4.826, 18.678], [0.116, 8.403, 23.966], [5.041, 3.154, 22.156], [0.313, 2.336, 14.051], [6.517, 10.153, 23.538], [9.18, 8.404, 22.436], [0.348, 6.752, 12.089], [6.357, 8.521, 19.632], [6.99, 5.05, 15.548], [5.041, 6.654, 22.154], [3.928, 4.904, 22.448], [2.515, 10.161, 21.962], [3.682, 4.944, 20.276], [8.863, 8.43, 20.297], [6.254, 6.287, 18.039], [8.329, 7.294, 12.927], [9.735, 0.723, 14.7], [4.351, 4.93, 16.696], [5.152, 4.572, 14.845], [7.072, 9.454, 12.364], [9.246, 4.909, 16.819], [6.388, 9.923, 16.124], [4.93, 6.833, 16.631], [4.718, 8.567, 18.717], [6.331, 3.249, 18.077], [9.459, 5.565, 12.971], [3.83, 10.237, 18.452], [5.251, 8.611, 16.843], [8.711, 7.249, 16.003], [3.674, 1.397, 20.357], [0.99, 10.267, 18.234], [1.139, 2.517, 12.411], [10.144, 6.153, 14.699], [8.194, 1.306, 13.504], [10.333, 8.285, 16.5]]}, "structure_after_r2SCAN": {"cell_angstrom": [10.5, 10.5, 29.0], "elements": "O O O O O O Si O Si Si Si O O O O O Si Si Si O O O O O O Si Si Si O O O Si O O O O Si O O O O Si O O O O Si Si O O Si Si O O Si O O O O O Si Si Si Si O O O Si O O O Si O O Hf O O Hf O Hf O O O Hf O Hf O O O O Hf O Hf Hf Hf Hf O O O O O O Hf O O O Hf O Hf O O O O Hf O O Hf Hf O O O Hf O O Hf O Hf O O O Hf Hf O O O Hf Hf O O O O Hf O O O O O Po O Po O O Ga Ga Ga O Po O O Po O O Ga O O O", "tags": "1011100110110100010100100110001000010111100100001000111100111110010101012111221222212211122121112112112221111211222212122112211221112212211122211111111111111111111111", "positions_angstrom": [[7.939, 2.653, 9.626], [5.072, 6.774, 6.328], [6.599, 4.878, 8.688], [7.409, 4.582, 11.128], [0.098, 1.431, 11.539], [7.881, 7.636, 5.991], [1.552, 8.604, 6.334], [5.625, 9.183, 10.266], [5.039, 5.148, 9.177], [4.148, 9.952, 6.166], [6.698, 2.758, 14.377], [4.959, 6.54, 10.038], [2.979, 3.093, 6.236], [2.848, 2.102, 12.317], [3.766, 5.393, 8.058], [9.77, 1.144, 8.423], [4.413, 2.364, 6.467], [5.539, 9.368, 11.89], [8.202, 1.289, 8.827], [4.92, 3.982, 10.38], [1.189, 4.68, 7.817], [5.832, 3.13, 6.159], [1.952, 10.122, 11.99], [2.469, 7.542, 7.198], [9.342, 5.638, 5.27], [1.401, 5.905, 11.375], [3.222, 0.654, 11.763], [9.357, 4.074, 5.717], [6.7, 7.83, 8.183], [0.802, 9.751, 7.197], [1.114, 6.376, 9.84], [0.252, 5.694, 8.678], [4.373, 0.968, 5.619], [9.897, 6.681, 7.678], [2.63, 5.498, 5.735], [8.054, 8.112, 10.418], [3.447, 0.871, 8.62], [4.201, 8.223, 18.681], [0.556, 9.897, 9.808], [6.05, 3.105, 12.897], [1.013, 4.402, 11.671], [7.42, 2.819, 6.439], [1.883, 1.278, 8.437], [5.306, 5.482, 12.424], [0.444, 3.66, 5.629], [4.423, 2.023, 8.055], [1.805, 4.212, 6.361], [0.62, 0.262, 8.437], [6.845, 4.065, 15.378], [3.784, 10.035, 7.759], [9.432, 7.019, 6.138], [6.34, 7.835, 6.605], [4.578, 10.528, 12.421], [9.428, 4.929, 9.412], [6.985, 8.861, 9.444], [2.931, 6.279, 11.722], [8.34, 2.939, 5.031], [7.462, 1.465, 7.372], [4.888, 7.946, 12.373], [3.642, 0.669, 10.185], [5.938, 4.16, 11.688], [8.368, 8.669, 11.922], [4.472, 6.611, 11.577], [3.541, 6.37, 6.784], [8.438, 3.956, 7.115], [7.636, 10.351, 9.276], [2.795, 9.296, 5.461], [7.933, 4.305, 9.582], [5.598, 9.187, 6.041], [9.745, 9.49, 12.044], [0.24, 7.899, 5.594], [0.456, 10.376, 11.367], [8.057, 4.725, 22.254], [6.004, 8.313, 15.113], [2.629, 8.188, 20.132], [9.51, 3.218, 16.593], [8.056, 11.726, 22.255], [4.218, 2.972, 22.751], [6.746, 1.784, 18.193], [1.553, 8.221, 23.846], [8.1, 2.974, 24.211], [10.585, 8.223, 22.452], [10.584, 4.722, 22.454], [10.565, 6.466, 18.902], [2.847, 6.471, 24.222], [1.553, 4.721, 23.847], [6.662, 3.008, 20.416], [3.955, 9.961, 20.627], [9.223, 2.953, 20.598], [8.1, 6.473, 24.209], [6.807, 4.72, 23.841], [1.172, 4.707, 18.598], [9.47, 6.472, 22.739], [2.58, 4.718, 20.148], [7.817, 4.728, 20.214], [7.882, 11.736, 20.052], [0.407, 2.971, 24.267], [1.438, 2.978, 20.444], [5.842, 1.677, 15.182], [5.661, 2.97, 24.272], [8.151, 10.579, 16.026], [6.659, 6.436, 20.376], [1.553, 11.72, 23.847], [0.406, 6.472, 24.268], [2.807, 8.224, 22.265], [9.21, 6.501, 20.5], [8.23, 4.801, 16.873], [1.509, 9.985, 20.351], [5.257, 2.994, 18.994], [10.583, 11.721, 22.456], [9.154, 4.582, 18.732], [1.248, 8.128, 18.643], [5.331, 11.721, 22.459], [6.807, 8.22, 23.84], [2.848, 2.974, 24.224], [5.66, 9.97, 24.272], [2.603, 11.749, 20.159], [9.47, 2.972, 22.739], [4.07, 4.651, 18.687], [2.805, 4.726, 22.264], [8.058, 8.225, 22.254], [7.797, 8.244, 20.054], [1.486, 6.434, 20.449], [2.848, 9.973, 24.221], [4.22, 9.971, 22.75], [9.238, 8.372, 18.638], [10.548, 2.942, 18.964], [5.66, 6.471, 24.272], [8.099, 9.972, 24.209], [9.315, 11.718, 18.693], [10.612, 10.042, 18.876], [5.25, 6.373, 18.898], [0.406, 9.97, 24.269], [5.331, 4.721, 22.459], [0.488, 2.971, 14.085], [6.807, 11.72, 23.841], [9.471, 9.971, 22.739], [0.529, 6.912, 12.34], [6.68, 10.015, 19.909], [7.818, 6.31, 15.432], [5.332, 8.22, 22.458], [4.218, 6.471, 22.751], [2.805, 11.727, 22.265], [3.979, 6.452, 20.557], [9.163, 9.976, 20.578], [6.748, 7.768, 18.224], [8.302, 7.35, 12.898], [9.798, 1.733, 15.2], [4.986, 6.487, 16.695], [5.872, 6.331, 14.854], [7.074, 9.548, 12.396], [9.665, 6.302, 17.002], [6.577, 11.312, 16.591], [5.504, 8.349, 16.905], [4.999, 10.079, 19.075], [6.658, 4.748, 18.326], [9.817, 6.374, 13.77], [4.147, 11.793, 18.809], [5.347, 10.105, 17.228], [9.04, 8.572, 16.391], [3.965, 3.006, 20.636], [1.294, 11.812, 18.548], [1.129, 2.722, 12.366], [10.33, 7.947, 14.794], [8.242, 2.301, 14.046], [10.568, 9.778, 16.829]]}, "run_times": ["melt and quench of 2 cells with the learned potential PET-MAD, 64 runs (166 atoms): 2,006 to 6,921 s each on 4 vCPUs (AMD EPYC, Intel Xeon).", "r²SCAN relaxation, 128 runs (166 atoms): 451 to 1,874 s each on 16 vCPUs (AMD EPYC, Intel Xeon).", "HSE06 single point, 4 runs (166 atoms): 658 to 1,834 s each on 16 vCPUs (AMD EPYC, Intel Xeon)."]}